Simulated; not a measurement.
{"title": "GeH₄(g) → GeH₃* + H*, at the two atoms of one dimer (bare Si and bare Si) on Si(001)-2×1, calculated in a cell of four dimers", "sort": "dissociative adsorption", "process": "epitaxy on Si from the vapour, or its doping, pretreatment or contamination", "equation": "GeH₄(g) → GeH₃* + H*", "surface": "Si(001)-2×1, calculated in a cell of four dimers: rows of dimers, four to a cell. It is clean. The site is the two atoms of one dimer (Si and Si), which are bare. In the equation, * marks a group on the surface.", "molecules": ["germane"], "series": [{"series": "dissociative adsorption, as the face changes (reaction: GeH₄(g) → GeH₃* + H*; crystal: Si; cover of the other sites: none)", "what_changes": "the face", "here": "(001)-2×1 in a cell of four dimers, at the two atoms of one dimer (bare Si and bare Si)"}, {"series": "dissociative adsorption, as the reaction changes (crystal: Si; face: (001)-2×1 in a cell of four dimers; cover of the other sites: none; at the two atoms of one dimer (bare Si and bare Si))", "what_changes": "the reaction", "here": "GeH₄(g) → GeH₃* + H*"}], "method": {"slab": "The slab has 7 atomic layers, and was built at the bulk's r²SCAN+rVV10 lattice constants. Its lowest two layers are held, as is the underside's ending of H. The top's reconstruction and cover were chosen, and weren't tested against others. For this record DFT relaxed all but the 32 held atoms of the slab's 72 (Si₅₆H₁₆), in a periodic cell of 10.87 by 10.87 Å at 90° (1.18 nm²) that is 25 Å high.", "dft": "Plane-wave PAW DFT in our DFT code, with a cutoff of 510 eV (around which the plane waves fade out), a 2×2 mesh of k-points shifted from Γ by 0.5 and 0.5 of a step, Gaussian smearing of 0.02 eV and a dipole correction. Each gas is one molecule in a box, at the same cutoff. Structures were converged on r²SCAN+rVV10's own forces, to 0.03 eV/Å unless a doubt says otherwise, by our optimiser, in which a learned potential only chooses the next point. Each energy is then a single point with a search for lower electronic states, magnetic ones included. The values in HSE06-D3(BJ), rev-vdW-DF2 and RPBE are such single points on r²SCAN+rVV10's structures, and not those methods' own minima or saddles. RPBE has no dispersion term, so can put a state that dispersion binds, as it does a large adsorbed molecule, far too high. The values on a finer k-mesh are single points on the same structures. VASP 6.6.1 repeated r²SCAN+rVV10's single points, with its own PAW datasets and a cutoff of 600 eV.", "search": "Paths were searched with the potential PET-MAD (PET-MAD-S 1.6, learned from r²SCAN without spin), with D3(BJ) added. From 2 choices of reacting atoms it relaxed 197 poses with the bonds half made, tried to climb from 10 of them to saddles, and drove the bonds from 20 other starts, and found 14 paths, repeats included. Some of those tries were on this slab with its other bare atoms of group IV capped by H, since the potential can let them catch the fragments. A saddle from there was only a first guess on the bare slab. One of the lowest paths was then tried in DFT. Each saddle has a negative curvature in DFT, and was followed down on both sides. A lower path, or another reaction altogether, may exist. Any barrier between the gas and the path's start wasn't searched for in DFT.", "zero_point_terms": "They are harmonic, from the vibrations of 11 atoms at and around the reacting bonds, with all the others held. Each is for r²SCAN+rVV10's own states, and needn't suit a method whose value is between others.", "warnings": "The optimiser's points go through the program's interface for dynamics, which can warn of a trajectory's energy whenever the search jumps to an unrelated structure. A real change of electronic state at a given structure shows against its single point, and is then listed as a doubt."}, "known_errors": ["This sort of step missed our check against measurements. Against 3 measured activation energies of hydrides' and HCl's sticking on Si(001) and Ge(001), with zero-point terms added and the lowest of our mechanisms for each, r²SCAN+rVV10 was off by 0.33 eV on average (98% of their mean size), and too low in each. On the same structures the error was 0.26 eV (77%) in HSE06-D3(BJ), 0.21 eV (62%) in rev-vdW-DF2, 0.19 eV (57%) in RPBE. An apparent activation energy of sticking is only a rough measure of the saddle's energy from the gas.", "In 94 random steps of this kind, a second search with two to four times the tries found a path more than 0.1 eV lower, or one with no barrier, in 6, where barriers averaged 1.0 eV. Six slower ones hadn't ended, and neither search can find a mechanism that wasn't among its routes.", "On our structures, mostly of non-metals, VASP's single points repeated 133 of r²SCAN+rVV10's barriers to 0.008 eV on average (1% of their mean size), and 159 reaction energies to 0.012 eV (1%). A finer k-mesh moved such values by under 0.01 eV on average (under 1%), and by 0.17 eV at most.", "Energies are electronic ones, extrapolated to no smearing, with no zero-point, thermal or entropy terms and no spin–orbit coupling. They hold for this slab and coverage, and the slab's size wasn't varied for this case."], "reacting_bonds": {"site_and_mechanism": "GeH₃ goes to a surface Si atom and H to the other", "bonds_to_form": ["Ge73–Si8", "H74–Si6"], "bonds_to_break": ["Ge73–H74"]}, "outcome": "One saddle was found on the path.", "values": [{"quantity": "barrier", "definition": "The energy of the saddle less that of the adsorbed complex. The path itself starts 0.04 eV above the latter, and no barrier between those two was calculated.", "eV": {"r²SCAN+rVV10": 0.35, "HSE06-D3(BJ)": 0.39, "rev-vdW-DF2": 0.37, "RPBE": 0.21, "r²SCAN+rVV10 on a finer k-mesh": 0.35, "r²SCAN+rVV10 in VASP": 0.34}, "agreement": "The slab's 3 methods with dispersion span 0.04 eV, or 11% of r²SCAN+rVV10's value.", "zero_point_term_to_add_eV": {"r²SCAN+rVV10": -0.03}}, {"quantity": "saddle's energy from the gas", "definition": "The energy of the saddle less that of the reactants apart. It's negative where the saddle lies below the gas's level.", "eV": {"r²SCAN+rVV10": -0.13, "HSE06-D3(BJ)": -0.2, "rev-vdW-DF2": -0.06, "RPBE": 0.3, "r²SCAN+rVV10 on a finer k-mesh": -0.13, "r²SCAN+rVV10 in VASP": -0.15}, "agreement": "The slab's 3 methods with dispersion agree on the sign, and span 0.14 eV, or 108% of r²SCAN+rVV10's value. RPBE, without dispersion, has the opposite sign to r²SCAN+rVV10.", "zero_point_term_to_add_eV": {"r²SCAN+rVV10": 0.0}}, {"quantity": "reverse barrier", "definition": "The energy of the saddle less that of the path's end.", "eV": {"r²SCAN+rVV10": 2.24, "HSE06-D3(BJ)": 2.22, "rev-vdW-DF2": 2.08, "RPBE": 2.08, "r²SCAN+rVV10 on a finer k-mesh": 2.24, "r²SCAN+rVV10 in VASP": 2.25}, "agreement": "The slab's 3 methods with dispersion span 0.16 eV, or 7% of r²SCAN+rVV10's value.", "zero_point_term_to_add_eV": {"r²SCAN+rVV10": -0.05}}, {"quantity": "largest rise", "definition": "Each method's own largest rise from one state to a later one, between the reactants and the products, among the states that it calculated. In r²SCAN+rVV10 it's from the adsorbed complex to the saddle.", "eV": {"r²SCAN+rVV10": 0.35, "HSE06-D3(BJ)": 0.39, "rev-vdW-DF2": 0.37, "RPBE": 0.3, "r²SCAN+rVV10 on a finer k-mesh": 0.35, "r²SCAN+rVV10 in VASP": 0.34}, "agreement": "The slab's 3 methods with dispersion span 0.04 eV, or 11% of r²SCAN+rVV10's value.", "zero_point_term_to_add_eV": {"r²SCAN+rVV10": -0.03}}, {"quantity": "adsorption energy", "definition": "The energy of the adsorbed complex less that of the reactants apart. It's negative where the gas binds, before it reacts. Only places near the reacting sites were searched.", "eV": {"r²SCAN+rVV10": -0.48, "HSE06-D3(BJ)": -0.6, "rev-vdW-DF2": -0.43, "RPBE": 0.09, "r²SCAN+rVV10 on a finer k-mesh": -0.48, "r²SCAN+rVV10 in VASP": -0.49}, "agreement": "The slab's 3 methods with dispersion agree on the sign, and span 0.17 eV, or 35% of r²SCAN+rVV10's value. RPBE, without dispersion, has the opposite sign to r²SCAN+rVV10.", "zero_point_term_to_add_eV": {"r²SCAN+rVV10": 0.03}}, {"quantity": "reaction energy", "definition": "The energy of the path's end less that of the reactants apart. It's negative where the step releases energy. The product is the minimum in which this path ends, and may not be the lowest.", "eV": {"r²SCAN+rVV10": -2.37, "HSE06-D3(BJ)": -2.42, "rev-vdW-DF2": -2.14, "RPBE": -1.78, "r²SCAN+rVV10 on a finer k-mesh": -2.37, "r²SCAN+rVV10 in VASP": -2.4}, "agreement": "The slab's 3 methods with dispersion agree on the sign, and span 0.28 eV, or 12% of r²SCAN+rVV10's value. RPBE, without dispersion, has the same sign as r²SCAN+rVV10.", "zero_point_term_to_add_eV": {"r²SCAN+rVV10": 0.05}}], "rate_constants": {"about": "log₁₀ of rates in s⁻¹ over one saddle at one site, by harmonic transition-state theory. Each takes its method's energies, and r²SCAN+rVV10's quantum vibrations of the atoms that the zero-point terms cover, with those under 50 cm⁻¹ raised to that. The spread is that of the methods with dispersion. It isn't the whole error, since tunnelling, other paths, anharmonic motion and the other atoms' entropy are left out. None is given where a barrier is too low for the theory, or from a molecule that the method binds by under 3kT. They haven't been checked against measurements, and aren't rates of growth or etching.", "tables": [{"of": "From the gas over the saddle. It's for a free site and an ideal gas at 1 Torr, and holds while adsorbed molecules mostly desorb again. None is given where they would mostly fill the site.", "rates": [{"celsius": 400, "log10_per_second": {"r²SCAN+rVV10": 3.3, "HSE06-D3(BJ)": 3.9, "rev-vdW-DF2": 2.8, "RPBE": 0.1}, "spread_in_decades": 1.1}, {"celsius": 600, "log10_per_second": {"r²SCAN+rVV10": 3.3, "HSE06-D3(BJ)": 3.7, "rev-vdW-DF2": 2.9, "RPBE": 0.8}, "spread_in_decades": 0.8}, {"celsius": 800, "log10_per_second": {"r²SCAN+rVV10": 3.3, "HSE06-D3(BJ)": 3.6, "rev-vdW-DF2": 2.9, "RPBE": 1.2}, "spread_in_decades": 0.7}, {"celsius": 1000, "log10_per_second": {"r²SCAN+rVV10": 3.3, "HSE06-D3(BJ)": 3.6, "rev-vdW-DF2": 3.0, "RPBE": 1.6}, "spread_in_decades": 0.6}]}, {"of": "From the adsorbed complex over the saddle. The molecule can desorb instead, so this doesn't rank gases by how readily they react.", "rates": [{"celsius": 400, "log10_per_second": {"r²SCAN+rVV10": 9.8, "HSE06-D3(BJ)": 9.5, "rev-vdW-DF2": 9.6, "RPBE": null}, "spread_in_decades": 0.3}, {"celsius": 600, "log10_per_second": {"r²SCAN+rVV10": 10.4, "HSE06-D3(BJ)": 10.1, "rev-vdW-DF2": 10.3, "RPBE": null}, "spread_in_decades": 0.3}, {"celsius": 800, "log10_per_second": {"r²SCAN+rVV10": 10.7, "HSE06-D3(BJ)": 10.5, "rev-vdW-DF2": 10.6, "RPBE": null}, "spread_in_decades": 0.2}, {"celsius": 1000, "log10_per_second": {"r²SCAN+rVV10": 11.0, "HSE06-D3(BJ)": 10.8, "rev-vdW-DF2": 10.9, "RPBE": null}, "spread_in_decades": 0.2}]}, {"of": "Backwards from the path's end over the saddle.", "rates": [{"celsius": 400, "log10_per_second": {"r²SCAN+rVV10": -3.9, "HSE06-D3(BJ)": -3.8, "rev-vdW-DF2": -2.8, "RPBE": -2.7}, "spread_in_decades": 1.1}, {"celsius": 600, "log10_per_second": {"r²SCAN+rVV10": -0.1, "HSE06-D3(BJ)": 0.0, "rev-vdW-DF2": 0.8, "RPBE": 0.8}, "spread_in_decades": 0.9}, {"celsius": 800, "log10_per_second": {"r²SCAN+rVV10": 2.2, "HSE06-D3(BJ)": 2.3, "rev-vdW-DF2": 3.0, "RPBE": 3.0}, "spread_in_decades": 0.8}, {"celsius": 1000, "log10_per_second": {"r²SCAN+rVV10": 3.9, "HSE06-D3(BJ)": 4.0, "rev-vdW-DF2": 4.5, "RPBE": 4.5}, "spread_in_decades": 0.6}]}]}, "notes": ["HSE06-D3(BJ)'s values are less sure, since the program warned of the surface before the step, the saddle, the path's end and the adsorbed complex (dispersion reference change)."], "states": {"about": "All of these are r²SCAN+rVV10's, unless a key names another method. An atom's number is its place in the cell, and a bonded neighbour is any atom within about 1.3 times the sum of the covalent radii, which at a saddle can be a mere contact. Energies count from the surface before the step, with any arriving gas far away. An imaginary wavenumber is from DFT's curvature along a direction that the optimiser's model gave, so its size is a lower limit. Stiff vibrations are the harmonic ones above 1300 cm⁻¹, of the atoms around the reacting bonds alone. Bader's charges are left out where their basins were doubtful, and on a slab with covalent bonds between like atoms, where their signs can mislead. Löwdin's are on another scale, and are too positive by the electrons that their orbitals miss, as their mean shows. A slab's gap and edges are those of the whole thin slab at its k-points, surface states and underside included, so they aren't the material's own. Those points omit Γ, so they can overstate even the slab's gap, and serve only to compare states. Where a molecule has no bound empty level, its LUMO is a state of its box. The dipole is the whole cell's, and is positive where its positive end is on top.", "in_order": [{"state": "the surface before the step", "is": "a minimum", "bonded_neighbours_Å": {"Si6": "Si13 2.33, Si12 2.33, Si8 2.34", "Si8": "Si6 2.34, Si14 2.38, Si16 2.38"}, "loewdin_charges_e": {"Si6": 0.24, "Si8": -0.12, "mean of all atoms": 0.04}, "gap_eV": {"r²SCAN+rVV10": 0.45, "HSE06-D3(BJ)": 0.8}, "band_edges_from_the_vacuum_eV": {"r²SCAN+rVV10": {"highest_filled": -5.34, "lowest_empty": -4.9}, "HSE06-D3(BJ)": {"highest_filled": -5.5, "lowest_empty": -4.7}}, "dipole_e_Å": -0.16}, {"state": "the arriving gas", "is": "a molecule of GeH₄", "lengths_Å": {"Ge73–H74": 1.52}, "stiff_vibrations_per_cm": [2165, 2175, 2176, 2176], "bonded_neighbours_Å": {"Ge73": "H74 1.52, H77 1.52, H76 1.52, H75 1.52", "H74": "Ge73 1.52"}, "loewdin_charges_e": {"Ge73": 0.39, "H74": -0.04, "mean of all atoms": 0.04}, "homo_lumo_gap_eV": {"r²SCAN+rVV10": 8.5, "HSE06-D3(BJ)": 8.66}}, {"state": "the adsorbed complex", "is": "a minimum off the path, the lowest that was found with the gas whole, which may lie at another site", "energy_eV": -0.48, "lengths_Å": {"Ge73–H74": 1.51, "H77–Si6": 1.79, "Ge73–Si6": 3.08}, "stiff_vibrations_per_cm": [1677, 2161, 2198, 2213], "bonded_neighbours_Å": {"Si6": "H77 1.79, Si13 2.35, Si12 2.35, Si8 2.40", "Ge73": "H74 1.51, H76 1.51, H75 1.52, H77 1.62", "H74": "Ge73 1.51", "H77": "Ge73 1.62, Si6 1.79"}, "loewdin_charges_e": {"Si6": 0.23, "Ge73": 0.51, "H74": -0.02, "H77": -0.06, "mean of all atoms": 0.04}, "gap_eV": {"r²SCAN+rVV10": 0.58, "HSE06-D3(BJ)": 0.94}, "dipole_e_Å": 0.16, "other_bonds_since_the_reactants": "Si6–H77 formed"}, {"state": "the path's start", "is": "a minimum", "energy_eV": -0.44, "lengths_Å": {"Ge73–Si8": 3.8, "H74–Si6": 1.79, "Ge73–H74": 1.6}}, {"state": "the saddle", "is": "a saddle", "energy_eV": -0.13, "lengths_Å": {"Ge73–Si8": 2.96, "H74–Si6": 1.6, "Ge73–H74": 1.81}, "angles_deg": {"H74–Ge73–Si8": 75, "Ge73–H74–Si6": 121}, "imaginary_wavenumber_per_cm": 214, "stiff_vibrations_per_cm": [1683, 2071, 2145, 2188], "bonded_neighbours_Å": {"Si6": "H74 1.60, Si12 2.35, Si13 2.36, Si8 2.40, Ge73 2.98", "Si8": "Si16 2.37, Si14 2.37, Si6 2.40, Ge73 2.96", "Ge73": "H75 1.52, H77 1.52, H76 1.54, H74 1.81, Si8 2.96, Si6 2.98", "H74": "Si6 1.60, Ge73 1.81"}, "loewdin_charges_e": {"Si6": 0.21, "Si8": -0.17, "Ge73": 0.5, "H74": -0.05, "mean of all atoms": 0.04}, "gap_eV": {"r²SCAN+rVV10": 0.62, "HSE06-D3(BJ)": 0.96}, "dipole_e_Å": 0.19}, {"state": "the path's end", "is": "a minimum", "energy_eV": -2.37, "lengths_Å": {"Ge73–Si8": 2.38, "H74–Si6": 1.49, "Ge73–H74": 3.98}, "stiff_vibrations_per_cm": [2120, 2133, 2144, 2158], "bonded_neighbours_Å": {"Si6": "H74 1.49, Si12 2.36, Si13 2.36, Si8 2.41", "Si8": "Si16 2.36, Si14 2.36, Si6 2.41, Ge73 2.38", "Ge73": "H76 1.52, H75 1.53, H77 1.53, Si8 2.38", "H74": "Si6 1.49"}, "loewdin_charges_e": {"Si6": 0.16, "Si8": 0.05, "Ge73": 0.26, "H74": -0.04, "mean of all atoms": 0.04}, "gap_eV": {"r²SCAN+rVV10": 0.61, "HSE06-D3(BJ)": 0.97}, "dipole_e_Å": -0.07}]}, "structures": {"about": "Positions in Å of the reacting groups and the atoms that hold them, with the vacuum along +z. The slab is periodic in its plane, so two bonded atoms may be printed a cell apart. The minima and saddles are r²SCAN+rVV10's.", "the path's start": "Si6 6.08 6.08 14.66; Si8 7.72 7.72 15.30; Si12 6.95 4.09 13.77; Si13 4.09 6.95 13.77; Si14 9.35 6.80 13.81; Si16 6.80 9.35 13.80; Ge73 5.67 5.65 17.74; H74 5.41 5.41 16.17; H75 5.32 7.10 17.99; H76 4.69 4.67 18.36; H77 7.12 5.30 17.97", "the saddle": "Si6 6.01 6.01 14.73; Si8 7.68 7.68 15.17; Si12 6.95 4.08 13.77; Si13 4.08 6.95 13.77; Si14 9.38 6.78 13.79; Si16 6.78 9.39 13.79; Ge73 6.52 6.49 17.63; H74 5.67 5.67 16.26; H75 6.11 7.91 17.94; H76 5.60 5.54 18.41; H77 7.96 6.07 17.91", "the path's end": "Si6 5.91 5.91 14.98; Si8 7.61 7.61 15.01; Si12 6.91 4.13 13.80; Si13 4.13 6.92 13.80; Si14 9.40 6.75 13.75; Si16 6.75 9.40 13.75; Ge73 8.31 8.31 17.18; H74 5.55 5.55 16.39; H75 8.05 9.81 17.35; H76 7.55 7.56 18.27; H77 9.80 8.05 17.36"}, "run_times": ["relaxations with the learned potential PET-MAD and D3(BJ) (72 atoms): 24 s on 8 vCPUs (AMD EPYC).", "r²SCAN+rVV10 relaxation in our DFT code, with the learned potential PET-MAD choosing the steps, 3 runs (72 to 77 atoms): 43 to 90 s each on 16 vCPUs (AMD EPYC).", "r²SCAN+rVV10 single point in our DFT code, with a search for lower electronic states, 7 runs (72 to 77 atoms): 69 to 163 s each on 16 vCPUs (AMD EPYC, Intel Xeon).", "search for the step's paths with the learned potential PET-MAD and D3(BJ), 2 runs (77 to 83 atoms): 1,205 to 2,897 s each on 16 vCPUs (AMD EPYC).", "r²SCAN+rVV10 relaxation of a molecule in our DFT code, with the learned potential PET-MAD choosing the steps (5 atoms): 18 s on 8 vCPUs (AMD EPYC).", "r²SCAN+rVV10 single point of a molecule in our DFT code, with a search for lower electronic states, 2 runs (5 atoms): 19 to 27 s each on 8 vCPUs (AMD EPYC).", "r²SCAN+rVV10 search for saddles and their ends in our DFT code, with the learned potential PET-MAD choosing the steps (77 atoms): 201 s on 16 vCPUs (AMD EPYC).", "rev-vdW-DF2 single point of a molecule in our DFT code, with a search for lower electronic states (5 atoms): 11 s on 8 vCPUs (AMD EPYC).", "RPBE single point of a molecule in our DFT code, with a search for lower electronic states (5 atoms): 6 s on 8 vCPUs (AMD EPYC).", "HSE06-D3(BJ) single point of a molecule in our DFT code, with a search for lower electronic states (5 atoms): 16 s on 8 vCPUs (AMD EPYC).", "rev-vdW-DF2 single point in our DFT code, with a search for lower electronic states (72 atoms): 71 s on 16 vCPUs (Intel Xeon).", "RPBE single point in our DFT code, with a search for lower electronic states (72 atoms): 53 s on 16 vCPUs (AMD EPYC).", "HSE06-D3(BJ) single point in our DFT code, with a search for lower electronic states (72 atoms): 19 s on one H200.", "rev-vdW-DF2 single points on 3 structures in our DFT code, with a search for lower electronic states (77 atoms): 296 s on 16 vCPUs (AMD EPYC).", "RPBE single points on 3 structures in our DFT code, with a search for lower electronic states (77 atoms): 138 s on 16 vCPUs (AMD EPYC).", "HSE06-D3(BJ) single points on 3 structures in our DFT code, with a search for lower electronic states (77 atoms): 42 s on one H200.", "r²SCAN+rVV10 single points on 3 structures in our DFT code, with a search for lower electronic states (77 atoms): 662 s on 16 vCPUs (AMD EPYC).", "r²SCAN+rVV10 force constants by finite differences in our DFT code, 4 runs (72 to 77 atoms): 266 to 622 s each on 16 vCPUs (AMD EPYC).", "r²SCAN+rVV10 force constants by finite differences in our DFT code (5 atoms): 53 s on 8 vCPUs (AMD EPYC)."]}